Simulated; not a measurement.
{"formula": "Cs2CdNp2Se6", "space_group": "C2/m", "property": "effective masses", "method": {"name": "r²SCAN+rVV10 without spin–orbit coupling or phonons, as the bare bands' conductivity masses, averaged over each edge's carriers at 300 K", "program": "The DFT code and BoltzTraP2 26.3.1"}, "notes": ["A carrier's mass is the harmonic mean over directions.", "The distance to the next band is the least at one k-point, among the states within 0.1 eV of the edge.", "The moments are held in their order, which a real crystal may have lost at 300 K. Another order, even of nearly the same energy, can halve or double a heavy mass.", "Values are capped at 50 mₑ. A heavier mass is only rough, and the interpolation's noise can make it far too light.", "In reality an actinide's 5f bands are much changed by spin–orbit coupling and by correlation, which are left out, so the figures for any edge that is made of them are only a rough guide.", "Coordinates of k are in the reciprocal axes of the conventional cell.", "The remaining notes are on the crystal's structure and ground state.", "A partly filled 5f shell has several states in r²SCAN, and a calculation can end in one that is up to 0.1 eV per atom above the lowest, with another gap and another ranking of the magnetic orders.", "The ground state's moments on neptunium are the spins alone, without the orbital moments that spin–orbit coupling brings. The real moments on neptunium, and their order, may be quite different, or they may vanish.", "r²SCAN puts the filled 5f levels of neptunium too high and the empty ones too low, so the real gap may be much wider than r²SCAN's.", "r²SCAN+rVV10 can choose the wrong magnetic order, or give one to a crystal that really has none."], "caution": "Some of these results are doubtful; see the notes after them.", "structure": {"cell": {"a": 7.215, "b": 12.352, "c": 8.766, "beta": 104.9}, "sites": [["Cs", "4g", 0, 0.1629, 0], ["Cd", "2c", 0, 0, 0.5], ["Np", "4h", 0, 0.3328, 0.5], ["Se", "4i", 0.2768, 0, 0.3184], ["Se", "8j", 0.2308, 0.1705, 0.6843]], "relaxed_in": "r²SCAN+rVV10", "starting_structure": "a calculated one from the Alexandria database"}, "values": {"electron_mass_mₑ": 14, "electron_masses_by_direction_mₑ": {"along b": 7.7, "along a": 15, "normal to the ab plane": "over 50"}, "electron_density_of_states_mass_mₑ": 13, "effective_density_of_conduction_states_at_300_K_per_cm3": 1.2e+21, "conduction_bottom_at": "near k = (0, 0.53, 0)", "distance_to_the_next_conduction_band_of_its_spin_eV": 0.0, "hole_mass_mₑ": 3.2, "hole_masses_by_direction_mₑ": {"along a": 1.2, "along b": 11, "normal to the ab plane": 27}, "hole_density_of_states_mass_mₑ": 6.0, "effective_density_of_valence_states_at_300_K_per_cm3": 3.6e+20, "valence_top_at": "zone-boundary point k = (0, 1, 0.5)", "distance_to_the_next_valence_band_of_its_spin_eV": 0.04}, "ground_state": {"method": "r²SCAN+rVV10", "program": "dft", "energy_above_hull_meV_per_atom": 61, "magnetic_order": "antiferromagnetic"}, "notes_on_the_results": {"notes": ["Electrons, whose edge lies at a point near k = (0, 0.53, 0): 7.65 mₑ along b, 15.2 along a and 91 normal to the ab plane, with a harmonic mean of 14.5. Their density-of-states mass, with all bands and valleys, is 13.2 mₑ. At the edge's own wavevector, the next band of its spin lies 0.17 eV higher. Among the states within 0.1 eV of the edge, that vertical distance falls to zero.", "HSE06 puts the valence top at Γ, so the holes' masses may differ from these.", "The gap of these bands, 1.13 eV, is well under HSE06's, 2.23, so their edges may be other states than the real ones, or have other shapes.", "The remaining notes are on the crystal's structure and ground state.", "Against the structure on which the magnetic orders were first compared, the lowest one's relaxation strains the crystal by up to 1.4% and shifts atoms by up to 0.06 Å."], "on_the_method": {"known_error": "We have no test on magnets or on bands as narrow as its electrons' and holes', whose masses depend strongly on the functional, and whose real carriers often hop as small polarons."}}, "run_times": {"this_property": ["r²SCAN+rVV10 single point with band energies, 6 runs (11 atoms, 100 k-points, spin-polarised): from 1.8 min (bands at 1 k-point) to 5.2 min (bands at 320 k-points) on 16 vCPUs, summing to 20 min.", "BoltzTraP2, band interpolation and Boltzmann transport (11 atoms, 14 bands, 424 irreducible k-points): 6 s on 4 vCPUs (AMD EPYC).", "Together these used 5.3 vCPU-hours."]}}